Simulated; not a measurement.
{"formula": "La7PCl12", "space_group": "R-3", "property": "refractive index and optical absorption", "method": {"name": "r²SCAN+rVV10 by independent particles, moved to HSE06's gap, without excitons, local fields, phonons or spin–orbit coupling", "program": "dft"}, "notes": ["r²SCAN+rVV10 misplaces the f levels of La, so the transitions from or to them are unreliable.", "Coordinates of k are in the reciprocal axes of the conventional cell."], "caution": "Some of these results are doubtful; see the notes after them.", "values": {"refractive_index_at_589_nm": null, "onset_of_direct_absorption_at_1_per_μm_eV": null}, "structure": {"cell": {"a": 14.693, "c": 10.049}, "sites": [["La", "3a", 0, 0, 0], ["La", "18f", 0.0443, 0.1721, 0.343], ["P", "3b", 0, 0, 0.5], ["Cl", "18f", 0.0227, 0.5852, 0.165], ["Cl", "18f", 0.0458, 0.1778, 0.8398]], "relaxed_in": "r²SCAN+rVV10", "starting_structure": "a calculated one from the Alexandria database"}, "ground_state": {"method": "r²SCAN+rVV10", "program": "dft", "energy_above_hull_meV_per_atom": 54, "magnetic_order": "none"}, "notes_on_the_results": {"notes": ["The unshifted direct gap is under 0.15 eV. The dipoles grow as one over that gap, and a shift doesn't shrink them, so the absorption near the edge can be far too high. So none of the figures in these notes is given as a value.", "Optical spectrum by independent particles, in the DFT code with r²SCAN+rVV10, without excitons, local fields, phonons or spin–orbit coupling. Every transition is moved up by 0.13 eV, which makes the least direct gap 0.26 eV, as in HSE06. That is also its band gap.", "The transition across r²SCAN+rVV10's least direct gap, at the zone-boundary point k = (0.5, 0, 0.5), is weak: its Kane energy 2|p|²/m is 0.04 eV, as a mean over polarisations (0.02 across c and 0.09 along c). No transition at that point up to 3.0 eV higher has a mean Kane energy of 1 eV.", "Averaged over polarisations, absorption reaches 1 per μm (10⁴ cm⁻¹) at 0.29 eV, which is 0.03 eV above the band gap of 0.26 eV, and 10 per μm at 0.75 eV. At 589 nm (2.10 eV) it is 20 per μm.", "Some polarisation reaches 1 per μm at 0.27 eV, and at 0.65 eV all of them do, a spread of 0.38 eV. By axis, it is first reached at 0.65 eV across c and 0.27 eV along c. In between, the strongest absorption falls back to 1.8 per μm, at 0.47 eV.", "Up to 7 eV, the mean ε₂, smoothed by 0.1 eV, has 5 peaks, of which the lowest in energy and the most prominent are 12 at 0.9 eV, 12 at 1.3 eV, 3.9 at 3.0 eV and 1.4 at 4.9 eV.", "With the ions held, the mean permittivity is 13.34 in the static limit, for a long-wave index of 3.65 and a birefringence of 1.394. At 589 nm the mean refractive index is 1.09 (1.15 across c and 0.95 along c), with a birefringence of 0.202. That photon's energy lies above the direct gap, so the index there is the real part of a complex one, and can change fast with the wavelength. The mean index rises by 0.5768 from 656 to 486 nm, for an Abbe number of 0.2, which doesn't count, since the crystal absorbs at or near those wavelengths.", "Sunlight (AM1.5G) offers 69.0 mA/cm² above the band gap of 0.26 eV, of which a film 500 nm thick on a mirror, with no reflection at its front, absorbs 68.3. With only the radiative loss of a perfect absorber with that gap, the film's efficiency would be 3.6%.", "The remaining notes are on the crystal's structure and ground state.", "In r²SCAN+rVV10, a gap as narrow as this crystal's is often half the real one, or less."], "on_the_method": {"known_error": "Our tests don't cover a spectrum that fails its checks."}}, "run_times": {"this_property": ["HSE06 single point with band energies, 3 runs (20 atoms, 3×3×3 k-mesh): from 26 s (bands at 3 k-points) to 1.7 min (bands at 9 k-points) on 16 vCPUs, summing to 2.9 min.", "r²SCAN+rVV10 single point with independent-particle optics (20 atoms, 4×4×4 k-mesh, 276 bands, k·p interpolation between the k-points): 28 s on 16 vCPUs (AMD EPYC).", "r²SCAN+rVV10 single point with independent-particle optics (20 atoms, 4×4×4 k-mesh, 1 k-point for the optics, 111 empty bands): 37 s on 16 vCPUs (Intel Xeon).", "Together these used 63 vCPU-minutes."]}}